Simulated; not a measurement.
{"formula": "TiFeRuSn", "space_group": "F-43m", "property": "magnetic ground state among collinear orders", "method": {"name": "r²SCAN", "program": "dft", "known_error": "On insulators without a U in our tests, it told rightly whether a magnet has a net moment or is an antiferromagnet in 124 of 135, missed measured ordered moments by 0.4 μB on average, and gave an order to 9 of 22 that really have none. Its competing phases and elements may have used one too. Put on one zero, their energies agreed within 0.13 meV per atom in nine of ten, but about one magnetic run in fifty ended in another state."}, "notes": ["The moments are spins alone, and a site's is that within a sphere whose radius is about 0.4 of its atom's shortest bond.", "The values with spin–orbit coupling rest on a further run, with no atom moved and the spins started along c. All the others leave it out.", "r²SCAN puts the magnetic metals Cr, Fe and Co too low in energy beside many of their compounds, so one that has been made can seem unstable, most of all where that element is among its competing phases."], "caution": "Some of these results are doubtful; see the notes after them.", "values": {"magnetic_order": "antiferromagnetic", "kind_of_order_is_decided_in_this_method": true, "net_moment_μB_per_formula_unit": 0.0, "site_moments_μB": {"Ti": [0.1, -0.1], "Fe": [1.06, -1.06]}, "with_spin_orbit": {"sizes_of_spin_moments_μB": {"Fe": 1.05}}, "without_it_on_the_same_k_points": {"sizes_of_spin_moments_μB": {"Fe": 1.05}}}, "structure": {"cell": {"a": 6.158}, "sites": [["Ti", "4a", 0, 0, 0], ["Fe", "4c", 0.25, 0.25, 0.25], ["Ru", "4d", 0.75, 0.75, 0.75], ["Sn", "4b", 0.5, 0.5, 0.5]], "relaxed_in": "r²SCAN", "starting_structure": "a calculated one from the Open Quantum Materials Database"}, "ground_state": {"method": "r²SCAN", "program": "dft", "energy_above_hull_meV_per_atom": 83}, "notes_on_the_results": {"notes": ["Spins are opposed in half of the Fe–Fe pairs at 4.35 Å and in all at 6.16 Å. The spins form alternating (111) layers, 3.6 Å apart.", "This is the lowest state found from five collinear starts. With the two compared states relaxed and with the full k-points, this state lies 21 meV per Fe below the state without moments.", "Calculated moments can open a gap as narrow as this crystal's in one that is really a metal, as r²SCAN's do in TaSe₂, though a real gap may also be wider."]}}